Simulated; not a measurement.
{"series": "Core levels after a step on bare W(110): a precursor of Al dissociates at its bond to Me", "what_changes": "the rest of the precursor", "about": "These values are gathered from the members' own records, and the series may have further members that aren't given here. A pair of members is compared in the methods that have both. The methods disagree on it if two put it in opposite orders, each by more than any stated margin, and it's otherwise too close to tell if one is within that margin. Signs are counted likewise. A percentage is null where the mean size is within the margin. Agreement between methods doesn't show that they're right.", "quantities": [{"quantity": "Al 2p3/2 binding energy from the Fermi level, in eV", "methods_and_checks": ["Plane-wave PAW DFT in VASP 6.6.1, as the difference of total energies with and without a core hole, corrected on a surface for the hole's periodic images. Each functional takes the same structure, which r²SCAN+rVV10 in our DFT code relaxed, mostly from a learned potential's proposal. Each element's binding energies are tied to one measured line, so the functionals' agreement on their size shows little, and it's their changes between members that test them. The runs have a frozen core, and on our test molecules r²SCAN's 2p shifts of Al, Si, P and S were on average 6 to 7% larger than all-electron PySCF's, by up to 0.6 eV, and some metals' were off by as large a share or more. A small shift whose initial- and final-state parts nearly cancel can be off by a larger one. A member with unlike atoms of an element gives the sort that its note names. Unless the quantity names an element, that atom can be of another element from one member to the next, as the one that binds comes first. Outside metals each face has its own zero, its vacuum level, so a change of binding energy between faces includes that of their potentials, and spectra wouldn't show it as it stands. Members can differ in their site and coverage, and their own records have the known errors."], "members": [{"member": "AlMe₂(OiPr) monomer", "note": "2p3/2 of Al in C4H10AlO, bonded to O and C, and to 2 W of the surface; its sort is unchecked against measurements", "r²SCAN": 72.67, "RPBE": 72.73, "PBEsol": 72.73}, {"member": "AlMe₃ monomer", "note": "2p3/2 of Al in C2H6Al, bonded to 2 C, and to 4 W of the surface; its sort is unchecked against measurements", "r²SCAN": 72.17, "RPBE": 72.25, "PBEsol": 72.26}], "agreement": {"margin": 0.1, "all methods": {"on_each_member's_sign": {"agree": 2, "disagree": 0}, "on_each_pair's_order": {"agree": 1, "disagree": 0}}, "RPBE against r²SCAN": {"on_each_member's_sign": {"agree": 2, "disagree": 0}, "on_each_pair's_order": {"agree": 1, "disagree": 0}, "mean_difference": 0.07, "mean_absolute_difference_as_percent_of_the_mean_size": 0.1, "mean_absolute_difference_in_changes_between_members_as_percent_of_their_mean_size": 4.0}, "PBEsol against r²SCAN": {"on_each_member's_sign": {"agree": 2, "disagree": 0}, "on_each_pair's_order": {"agree": 1, "disagree": 0}, "mean_difference": 0.075, "mean_absolute_difference_as_percent_of_the_mean_size": 0.1, "mean_absolute_difference_in_changes_between_members_as_percent_of_their_mean_size": 6.0}}}, {"quantity": "C 1s binding energy from the Fermi level, in eV", "methods_and_checks": ["Plane-wave PAW DFT in VASP 6.6.1, as the difference of total energies with and without a core hole, corrected on a surface for the hole's periodic images. Each functional takes the same structure, which r²SCAN+rVV10 in our DFT code relaxed, mostly from a learned potential's proposal. Each element's binding energies are tied to one measured line, so the functionals' agreement on their size shows little, and it's their changes between members that test them. The runs have a frozen core, and on our test molecules r²SCAN's 2p shifts of Al, Si, P and S were on average 6 to 7% larger than all-electron PySCF's, by up to 0.6 eV, and some metals' were off by as large a share or more. A small shift whose initial- and final-state parts nearly cancel can be off by a larger one. A member with unlike atoms of an element gives the sort that its note names. Unless the quantity names an element, that atom can be of another element from one member to the next, as the one that binds comes first. Outside metals each face has its own zero, its vacuum level, so a change of binding energy between faces includes that of their potentials, and spectra wouldn't show it as it stands. Members can differ in their site and coverage, and their own records have the known errors."], "members": [{"member": "AlMe₂(OiPr) monomer", "note": "1s of C in CH3, bonded to 3 H, and to 3 W of the surface; its sort is unchecked against measurements", "r²SCAN": 284.48, "RPBE": 284.54, "PBEsol": 284.59}, {"member": "AlMe₃ monomer", "note": "1s of C in CH3, bonded to 3 H, and to 3 W of the surface; its sort is unchecked against measurements", "r²SCAN": 284.51, "RPBE": 284.58, "PBEsol": 284.63}], "agreement": {"margin": 0.1, "all methods": {"on_each_member's_sign": {"agree": 2, "disagree": 0}, "on_each_pair's_order": {"agree": 0, "disagree": 0, "too_close_to_tell": 1}}, "RPBE against r²SCAN": {"on_each_member's_sign": {"agree": 2, "disagree": 0}, "on_each_pair's_order": {"agree": 0, "disagree": 0, "too_close_to_tell": 1}, "mean_difference": 0.065, "mean_absolute_difference_as_percent_of_the_mean_size": 0.0, "mean_absolute_difference_in_changes_between_members_as_percent_of_their_mean_size": null}, "PBEsol against r²SCAN": {"on_each_member's_sign": {"agree": 2, "disagree": 0}, "on_each_pair's_order": {"agree": 0, "disagree": 0, "too_close_to_tell": 1}, "mean_difference": 0.115, "mean_absolute_difference_as_percent_of_the_mean_size": 0.0, "mean_absolute_difference_in_changes_between_members_as_percent_of_their_mean_size": null}}}, {"quantity": "shift from the substrate's own line, of a surface atom that the species has changed, in eV", "methods_and_checks": ["Plane-wave PAW DFT in VASP 6.6.1, as the difference of total energies with and without a core hole, corrected on a surface for the hole's periodic images. Each functional takes the same structure, which r²SCAN+rVV10 in our DFT code relaxed, mostly from a learned potential's proposal. Each element's binding energies are tied to one measured line, so the functionals' agreement on their size shows little, and it's their changes between members that test them. The runs have a frozen core, and on our test molecules r²SCAN's 2p shifts of Al, Si, P and S were on average 6 to 7% larger than all-electron PySCF's, by up to 0.6 eV, and some metals' were off by as large a share or more. A small shift whose initial- and final-state parts nearly cancel can be off by a larger one. A member with unlike atoms of an element gives the sort that its note names. Unless the quantity names an element, that atom can be of another element from one member to the next, as the one that binds comes first. Outside metals each face has its own zero, its vacuum level, so a change of binding energy between faces includes that of their potentials, and spectra wouldn't show it as it stands. Members can differ in their site and coverage, and their own records have the known errors."], "members": [{"member": "AlMe₂(OiPr) monomer", "note": "4f7/2 of surface W bonded to 10 W, and to O of the species; its sort is unchecked against measurements", "r²SCAN": 0.06, "RPBE": 0.06, "PBEsol": 0.06}, {"member": "AlMe₃ monomer", "note": "4f7/2 of surface W bonded to 10 W, and to C of the species; its sort is unchecked against measurements", "r²SCAN": -0.19, "RPBE": -0.18, "PBEsol": -0.17}], "agreement": {"margin": 0.1, "all methods": {"on_each_member's_sign": {"agree": 1, "disagree": 0, "too_close_to_tell": 1}, "on_each_pair's_order": {"agree": 1, "disagree": 0}}, "RPBE against r²SCAN": {"on_each_member's_sign": {"agree": 1, "disagree": 0, "too_close_to_tell": 1}, "on_each_pair's_order": {"agree": 1, "disagree": 0}, "mean_difference": 0.005, "mean_absolute_difference_as_percent_of_the_mean_size": 4.0, "mean_absolute_difference_in_changes_between_members_as_percent_of_their_mean_size": 4.0}, "PBEsol against r²SCAN": {"on_each_member's_sign": {"agree": 1, "disagree": 0, "too_close_to_tell": 1}, "on_each_pair's_order": {"agree": 1, "disagree": 0}, "mean_difference": 0.01, "mean_absolute_difference_as_percent_of_the_mean_size": 8.0, "mean_absolute_difference_in_changes_between_members_as_percent_of_their_mean_size": 8.0}}}]}